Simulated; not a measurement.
{"subject": "GaAlAs₂ with Zn on 6.25% of the Ga sites (6.8×10²⁰ cm⁻³)", "series": ["Dopants on 6.25% of the Ga sites of GaAlAs₂ (6.8×10²⁰ cm⁻³)", "Zn on Ga in GaAlAs₂"], "host": {"name": "GaAlAs₂", "space_group": "P-4m2", "conventional_vectors_ang": {"a": [0.0, -4.014, 0.0], "b": [4.014, 0.0, 0.0], "c": [0.0, 0.0, 5.669]}, "about": "Its lattice was relaxed beforehand in our DFT code, with r²SCAN. It's an ordered model of an alloy whose real crystals are usually disordered.", "conduction_edge_at": "R", "valence_edge_at": "Γ"}, "cell": {"about": "One neutral dopant in a periodic cell with the undoped lattice, so the dopants form an ordered array, all of them substitutional, with no pairs, clusters or compensating defects. It doesn't show whether so much can be dissolved, or how much of it would be active in a real sample. In particular, one neutral dopant can't form a negative DX centre by taking another's electron.", "formula": "Ga15Al16As32Zn", "nearest_dopants_apart_ang": 11.4, "vectors_ang": [[8.028, 8.028, 0.0], [-8.028, 8.028, 0.0], [0.0, 8.028, 11.338]]}, "structure": {"method": "r²SCAN in VASP 6.6.1 (our patched build), on a k-mesh of 3×3×3, through Γ, with our own optimiser. PBEsol first relaxed 6 starts with no symmetry in a cell of 64 atoms: the dopant on its site, with its neighbours moved out or in, with a bond broken in either of two ways, and shaken. r²SCAN then relaxed the lowest few there, each with the symmetry that it nearly had, and the best once more with no symmetry and a bond stretched. A form with less symmetry is taken only if it's lower by about 0.03 eV. In r²SCAN, a dopant whose valence differs from the replaced atom's began with a moment, and unless one is given lost it, or was lower without it. A hybrid's own relaxation, which wasn't run, might trap a carrier that this leaves free.", "site": "Ga site, beside 4 As", "point_group": "-42m", "keeps_the_site's_symmetry": true, "dopant's_move_ang": 0.0, "bonds_ang": ["As 2.447", "As 2.447", "As 2.447", "As 2.447"], "the_replaced_atom's_bonds_ang": ["As 2.460", "As 2.460", "As 2.460", "As 2.460"], "atoms_near_the_dopant_ang": ["Zn 0.000 0.000 0.000", "As 0.000 1.996 1.415", "As -1.997 0.000 -1.415", "As 1.996 0.000 -1.415", "As 0.000 -1.996 1.415", "Al 1.986 2.016 2.824", "Al 2.016 -1.986 -2.824", "Al -2.016 1.986 -2.824", "Al 2.016 1.986 -2.824", "Al -1.986 -2.016 2.824", "Al -1.986 2.016 2.824", "Al -2.016 -1.986 -2.824", "Al 1.986 -2.016 2.824", "Ga 0.000 3.999 0.021", "Ga 3.999 0.000 -0.021", "Ga -3.999 0.000 -0.021", "Ga 0.000 -3.999 0.021"]}, "lattice_strain": {"method": "r²SCAN in VASP 6.6.1 (our patched build): the doped cell's stress, less the undoped cell's and corrected for the plane waves' cutoff and the forces left on its atoms, over the host's stiffness. This is the strain that would free the cell, to first order, averaged over the dopant's orientations. It includes the free carriers' own effect. The bands below are at the undoped lattice, and the gap's further change is the undoped host's under this strain, in r²SCAN.", "known_error": "Against measured lattices, for 17 dopants in Si, Ge, diamond, GaAs, GaSb and two oxides, the median error in the strain over the dopants' density was 0.25 Å³, or 9%, with every sign right, which passed our check. In those oxides, Nb's in SrTiO₃ was 1% too large, and Sn's in In₂O₃ 37% too small. It has no layered host.", "mean_linear_strain_percent": -0.02, "by_axis_percent": {"across c": -0.037, "along c": 0.014}, "linear_strain_over_the_dopants'_density_ang3": -0.29, "gap's_further_change_eV": 0.001}, "bands": {"method": "Each method is a self-consistent run in VASP 6.6.1 (our patched build) on the structure above, with a Gaussian smearing of 0.08 eV and no spin–orbit coupling. Our own script unfolds its orbitals by projecting them on the host's Bloch states. A doped cell's band edge is where most of the weight of the host's edge state has gone, so the dopant's own states may lie in the gap beyond it. Where the dopant splits degenerate states, an edge or valley is the mean of those that fold onto one k-point of the cell. Changes are from the same cell with no dopant, and an edge's own shift is against the mean potential at the cores of the host's atoms beyond the dopant's neighbours. A share on an atom is that of the weight within all the atoms' spheres. Carriers count as free where over half of their orbital (or 35%, if that gives a whole number of them) lies on the host's few states nearest the edge, or nearly all on its nearest dozen, and the edge itself holds some. Two filled orbitals that share one such state evenly count as one. The plane waves reach 430 eV, with the PAW files Al_GW, As_GW, Ga_d_GW and Zn_GW. The undoped host's Fermi surface for that many carriers comes from fine k-meshes of its primitive cell, in the same method, at 0 K, and gives the rigid bands' values. The unfolded band's shift and slope at 4 pairs of k-points then give the values with the dopant, and those with the same carriers in a uniform background in its place. Those points lie away from the array's Bragg planes, on HSE06's surface for the nearest of 0.5, 1, 2 or 3 carriers in the cell. An ordered array also slows an orbital just by mixing in the host's states that it folds nearby, as a random alloy wouldn't. So the slope is divided by that which the same mixture of up to 14 of the nearest would have in the rigid bands. The Fermi level and the edges keep the array's repulsion between those states, except among nearly level ones, whose mean is taken. The optical mass is ne²/ε₀ωp², with ωp unscreened, so a measured plasma edge lies lower by about √ε∞. It has no enhancement by phonons. None of these functionals has the carriers' dynamical screening, which narrows a real doped crystal's gap, and only the hybrid has part of their exchange. The absorption edge is the lowest vertical transition that the carriers don't block, whether or not it's allowed, with no excitons or band tails. The band that holds no carriers is taken to shift as its edge does. The array folds host states near the valence edge onto each other, and the dopant's self-consistent potential mixes them. The scattering potential is the root-mean-square matrix element between those that first become nearly level, about 0.21 eV from the edge and 0.55 Å⁻¹ apart, times the cell's volume. Where a second band is nearly level at the same wavevector, the mean includes the element with it too, which may be zero by symmetry. In the Born approximation the rate of scattering between them goes as its square. It isn't a mobility, and says nothing of scattering between other states. It's left out where the dopant mixes them strongly with further levels.", "known_error": "The masses missed our check against measured plasma energies: for 10 pairs of host and dopant, HSE06's median error was 32%, and the meta-GGAs' 19 to 34%. In HSE06, Mo in In₂O₃ got no mass, and counts as a miss. P in Ge was within 1%, Sn in In₂O₃ about 10% too light, C in GaAs 45% too heavy, and Nb in SrTiO₃ 65% too light. Two labs' masses for Al in ZnO themselves differ by a factor of 1.8. The rise of the absorption edge, or of the Fermi level over the valence edge, missed our check: for 10 donors in oxides and GaN, HSE06's was always above the measured one, by a median of 0.24 eV, or 82%, and the meta-GGAs' by 0.23 to 0.29 eV. It had the right order in 39 of the 41 pairs of one lab's samples that differ by over 0.05 eV. The gap's narrowing by carriers missed our check: for Si in β-Ga₂O₃ and Zn in GaAs, HSE06 gave only about 12% of that inferred from measurements, and the meta-GGAs about 5%. In our tests on F in ZnO and Al in Si, a cutoff of 620 eV with finer grids moved the meta-GGAs' change of gap, Fermi level and mass by at most 1%. For Al in 54 atoms of Si, a finer k-mesh moved HSE06's by 3%, 1% and under 1%. The array's shape matters. For 147 dopants in two shapes of cell, scaled to one concentration, r²SCAN's change of gap differed by a median of 0.012 eV (28% of it), and for one in ten by over 0.04 eV, or more than its own size. Between two shapes of cell, for 120 donors and acceptors in r²SCAN, the dopant's effect on the Fermi level differed by a median of 0.006 eV (2% of its depth), and for one in ten by over 0.04 eV (9%). Its effect on the mass differed by under 4% of the mass for nine in ten.", "HSE06, a screened hybrid": {"k_mesh": "2×2×2, shifted off Γ", "spin": "It was run without spin.", "outcome": "Each dopant gives 1 free hole to the host's valence band, or 6.8×10²⁰ cm⁻³.", "undoped_gap_eV": 1.825, "gap_change_eV": -0.028, "conduction_edge": {"shift_eV": 0.08, "weight_kept_percent": 94, "on_the_dopant_percent": 0.7, "split_between": [{"shift_eV": 0.044, "weight_percent": 73}, {"shift_eV": 0.212, "weight_percent": 20}]}, "valence_edge": {"shift_eV": 0.108, "weight_kept_percent": 98, "on_the_dopant_percent": 1.8}, "next_valleys": [{"band": "conduction", "at": "Γ", "from_the_edge_when_undoped_eV": 0.051, "change_eV": 0.009}, {"band": "conduction", "at": "0.94 of the way from Γ to M", "from_the_edge_when_undoped_eV": 0.254, "change_eV": -0.011}], "free_holes": {"with_the_dopant": {"fermi_level_below_the_valence_edge_eV": 0.195, "fermi_level_below_the_conduction_edge_eV": 1.992, "optical_mass_in_electron_masses": 0.468, "unscreened_plasma_energy_eV": 1.42}, "undoped_in_a_uniform_background": {"gap_change_eV": -0.014, "fermi_level_below_the_valence_edge_eV": 0.2, "absorption_edge's_rise_eV": 0.237, "optical_mass_in_electron_masses": 0.463, "unscreened_plasma_energy_eV": 1.43}, "undoped_with_rigid_bands": {"fermi_level_below_the_valence_edge_eV": 0.188, "absorption_edge's_rise_eV": 0.244, "optical_mass_in_electron_masses": 0.465, "optical_mass_by_axis": {"across c": 0.466, "along c": 0.463}, "unscreened_plasma_energy_eV": 1.42, "states_at_the_fermi_level_per_eV_cm3": 5.7e+21}}, "band_at_the_fermi_surface": {"slope_over_the_undoped_band's": 0.99, "at_each_pair_of_k_points": [1.01, 1.0, 1.0, 0.97], "with_only_the_seven_nearest_put_down_to_the_array": 0.98, "with_the_array's_own_slowing": 0.95, "weight_kept_percent": 96, "on_the_dopant_percent": 2.1, "mostly_in_its_shell": "p", "on_the_replaced_atom_when_undoped_percent": 0.9}, "scattering_potential_for_holes_eV_ang3": 9.0, "notes": ["It's given no absorption edge with the dopant, since the conduction band wasn't followed at that transition's k-point."]}, "r²SCAN, a meta-GGA": {"k_mesh": "5×5×5, through Γ", "spin": "It was run without spin.", "outcome": "Each dopant gives 1 free hole to the host's valence band, or 6.8×10²⁰ cm⁻³.", "undoped_gap_eV": 1.448, "gap_change_eV": -0.004, "conduction_edge": {"shift_eV": 0.077, "weight_kept_percent": 94, "on_the_dopant_percent": 0.6, "split_between": [{"shift_eV": 0.048, "weight_percent": 78}, {"shift_eV": 0.219, "weight_percent": 16}]}, "valence_edge": {"shift_eV": 0.082, "weight_kept_percent": 97, "on_the_dopant_percent": 2.2}, "next_valleys": [{"band": "conduction", "at": "Γ", "from_the_edge_when_undoped_eV": 0.074, "change_eV": 0.011}, {"band": "conduction", "at": "0.94 of the way from Γ to M", "from_the_edge_when_undoped_eV": 0.304, "change_eV": -0.009}], "free_holes": {"with_the_dopant": {"fermi_level_below_the_valence_edge_eV": 0.18, "fermi_level_below_the_conduction_edge_eV": 1.624, "optical_mass_in_electron_masses": 0.487, "unscreened_plasma_energy_eV": 1.39}, "undoped_in_a_uniform_background": {"gap_change_eV": 0.013, "fermi_level_below_the_valence_edge_eV": 0.185, "absorption_edge's_rise_eV": 0.259, "optical_mass_in_electron_masses": 0.481, "unscreened_plasma_energy_eV": 1.4}, "undoped_with_rigid_bands": {"fermi_level_below_the_valence_edge_eV": 0.186, "absorption_edge's_rise_eV": 0.25, "optical_mass_in_electron_masses": 0.479, "optical_mass_by_axis": {"across c": 0.479, "along c": 0.478}, "unscreened_plasma_energy_eV": 1.4, "states_at_the_fermi_level_per_eV_cm3": 5.9e+21}, "rigid_bands'_change_with_spin_orbit_coupling": {"fermi_level's_depth_eV": 0.087, "optical_mass_percent": 24}}, "band_at_the_fermi_surface": {"slope_over_the_undoped_band's": 0.98, "at_each_pair_of_k_points": [0.99, 0.98, 0.99, 0.97], "with_only_the_seven_nearest_put_down_to_the_array": 0.97, "with_the_array's_own_slowing": 0.94, "weight_kept_percent": 95, "on_the_dopant_percent": 2.5, "mostly_in_its_shell": "p", "on_the_replaced_atom_when_undoped_percent": 0.9}, "scattering_potential_for_holes_eV_ang3": 8.0, "notes": ["It's given no absorption edge with the dopant, since the conduction band wasn't followed at that transition's k-point."]}, "TASK, a meta-GGA made for band gaps": {"k_mesh": "5×5×5, through Γ", "spin": "It was run without spin.", "outcome": "Each dopant gives 1 free hole to the host's valence band, or 6.8×10²⁰ cm⁻³.", "undoped_gap_eV": 1.996, "gap_change_eV": -0.017, "conduction_edge": {"shift_eV": 0.075, "weight_kept_percent": 91, "on_the_dopant_percent": 0.4, "split_between": [{"shift_eV": 0.043, "weight_percent": 50}, {"shift_eV": 0.094, "weight_percent": 37}]}, "valence_edge": {"shift_eV": 0.092, "weight_kept_percent": 97, "on_the_dopant_percent": 2.4}, "next_valleys": [{"band": "conduction", "at": "Γ", "from_the_edge_when_undoped_eV": 0.16, "change_eV": 0.019}, {"band": "conduction", "at": "0.94 of the way from Γ to M", "from_the_edge_when_undoped_eV": 0.352, "change_eV": -0.002}], "free_holes": {"with_the_dopant": {"fermi_level_below_the_valence_edge_eV": 0.185, "fermi_level_below_the_conduction_edge_eV": 2.165, "optical_mass_in_electron_masses": 0.484, "unscreened_plasma_energy_eV": 1.4}, "undoped_in_a_uniform_background": {"gap_change_eV": 0.015, "fermi_level_below_the_valence_edge_eV": 0.192, "optical_mass_in_electron_masses": 0.475, "unscreened_plasma_energy_eV": 1.41}, "undoped_with_rigid_bands": {"fermi_level_below_the_valence_edge_eV": 0.192, "optical_mass_in_electron_masses": 0.473, "optical_mass_by_axis": {"across c": 0.475, "along c": 0.471}, "unscreened_plasma_energy_eV": 1.41, "states_at_the_fermi_level_per_eV_cm3": 5.7e+21}}, "band_at_the_fermi_surface": {"slope_over_the_undoped_band's": 0.98, "at_each_pair_of_k_points": [0.99, 0.98, 0.98, 0.97], "with_only_the_seven_nearest_put_down_to_the_array": 0.96, "with_the_array's_own_slowing": 0.93, "weight_kept_percent": 94, "on_the_dopant_percent": 2.8, "mostly_in_its_shell": "p", "on_the_replaced_atom_when_undoped_percent": 0.9}, "scattering_potential_for_holes_eV_ang3": 9.0}, "LAK, a meta-GGA made for gaps and bonding": {"k_mesh": "5×5×5, through Γ", "spin": "It was run without spin.", "outcome": "Each dopant gives 1 free hole to the host's valence band, or 6.8×10²⁰ cm⁻³.", "undoped_gap_eV": 1.811, "gap_change_eV": -0.023, "conduction_edge": {"shift_eV": 0.068, "weight_kept_percent": 91, "on_the_dopant_percent": 0.4, "split_between": [{"shift_eV": 0.039, "weight_percent": 50}, {"shift_eV": 0.084, "weight_percent": 36}, {"shift_eV": 0.415, "weight_percent": 7}]}, "valence_edge": {"shift_eV": 0.091, "weight_kept_percent": 97, "on_the_dopant_percent": 2.6}, "next_valleys": [{"band": "conduction", "at": "Γ", "from_the_edge_when_undoped_eV": 0.143, "change_eV": 0.019}, {"band": "conduction", "at": "0.94 of the way from Γ to M", "from_the_edge_when_undoped_eV": 0.248, "change_eV": 0.002}], "free_holes": {"with_the_dopant": {"fermi_level_below_the_valence_edge_eV": 0.179, "fermi_level_below_the_conduction_edge_eV": 1.967, "optical_mass_in_electron_masses": 0.503, "unscreened_plasma_energy_eV": 1.37}, "undoped_in_a_uniform_background": {"gap_change_eV": 0.009, "fermi_level_below_the_valence_edge_eV": 0.185, "absorption_edge's_rise_eV": 0.216, "optical_mass_in_electron_masses": 0.495, "unscreened_plasma_energy_eV": 1.38}, "undoped_with_rigid_bands": {"fermi_level_below_the_valence_edge_eV": 0.185, "absorption_edge's_rise_eV": 0.211, "optical_mass_in_electron_masses": 0.493, "optical_mass_by_axis": {"across c": 0.493, "along c": 0.493}, "unscreened_plasma_energy_eV": 1.38, "states_at_the_fermi_level_per_eV_cm3": 5.9e+21}}, "band_at_the_fermi_surface": {"slope_over_the_undoped_band's": 0.98, "at_each_pair_of_k_points": [0.99, 0.98, 0.98, 0.97], "with_only_the_seven_nearest_put_down_to_the_array": 0.96, "with_the_array's_own_slowing": 0.92, "weight_kept_percent": 94, "on_the_dopant_percent": 3.0, "mostly_in_its_shell": "p", "on_the_replaced_atom_when_undoped_percent": 0.9}, "scattering_potential_for_holes_eV_ang3": 9.0, "notes": ["It's given no absorption edge with the dopant, since the conduction band wasn't followed at that transition's k-point."]}, "agreement": "The methods agree on the number of free carriers. At the undoped lattice the gap narrows in HSE06, TASK and LAK, and changes by no more than 0.01 eV in r²SCAN. Against the rigid bands', the optical mass changes by no more than 8% in HSE06, r²SCAN, TASK and LAK."}, "run_times": ["PBEsol relaxation of a doped cell in VASP, 6 runs (64 atoms): 204 to 387 s each on 8 vCPUs (AMD EPYC, Intel Xeon).", "r²SCAN relaxation of a doped cell in VASP, 2 runs (64 atoms): 1,867 to 5,799 s each on 32 vCPUs (Intel Xeon).", "r²SCAN bands of the doped cell in VASP (64 atoms): 1,742 s on 32 vCPUs (AMD EPYC).", "r²SCAN stress of the doped cell in VASP (64 atoms): 1,501 s on 32 vCPUs (AMD EPYC).", "r²SCAN stress of the undoped cell in VASP (64 atoms): 1,414 s on 32 vCPUs (AMD EPYC).", "r²SCAN bands of the undoped cell in VASP (64 atoms): 2,496 s on 32 vCPUs (Intel Xeon).", "r²SCAN bands of the undoped cell with carriers in a uniform background in VASP (64 atoms): 1,301 s on 32 vCPUs (AMD EPYC).", "TASK bands of the doped cell in VASP (64 atoms): 1,666 s on 32 vCPUs (AMD EPYC).", "TASK bands of the undoped cell in VASP (64 atoms): 1,316 s on 32 vCPUs (AMD EPYC).", "TASK bands of the undoped cell with carriers in a uniform background in VASP (64 atoms): 1,671 s on 32 vCPUs (AMD EPYC).", "LAK bands of the doped cell in VASP (64 atoms): 1,542 s on 32 vCPUs (Intel Xeon).", "LAK bands of the undoped cell in VASP (64 atoms): 1,797 s on 32 vCPUs (AMD EPYC).", "LAK bands of the undoped cell with carriers in a uniform background in VASP (64 atoms): 1,262 s on 32 vCPUs (Intel Xeon).", "HSE06 bands of the doped cell in VASP (64 atoms): 5,095 s on 32 vCPUs (AMD EPYC).", "HSE06 bands of the undoped cell in VASP (64 atoms): 8,037 s on 32 vCPUs (Intel Xeon).", "HSE06 bands of the undoped cell with carriers in a uniform background in VASP (64 atoms): 7,424 s on 32 vCPUs (Intel Xeon)."]}